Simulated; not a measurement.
{"formula": "SrTl3", "space_group": "Pm-3m", "property": "electric field gradients and quadrupole couplings", "method": {"name": "r²SCAN", "program": "dft", "known_error": "In our tests on 74 crystals, 83 quadrupole couplings of various elements lay typically 10% from the measured ones, and within 25% four times in five, though small ones can be far off."}, "notes": ["The gradients are for atoms at rest. Vzz is the tensor's principal value of largest size.", "Spin–orbit coupling is left out, which can move the gradients at and beside Tl. In our tests it moved some heavy elements' by next to nothing, and Bi's in Bi₂Se₃ by over half.", "We haven't compared a gradient at Tl with measurement, so the known error doesn't cover it."], "caution": "The crystal's structure or ground state is in some doubt; see the notes after the results.", "structure": {"cell": {"a": 4.947}, "sites": [["Sr", "1a", 0, 0, 0], ["Tl", "3c", 0, 0.5, 0.5]], "relaxed_in": "r²SCAN", "starting_structure": "a calculated one from the Materials Cloud three-dimensional crystals database, as copied in the data set Massive Atomic Diversity"}, "values": {"sites": {"Sr": {"Vzz_1e21_V_per_m2": 0.0}, "Tl": {"Vzz_1e21_V_per_m2": 16.2, "asymmetry": 0.0, "Vzz_axis": "along ⟨100⟩"}}}, "ground_state": {"method": "r²SCAN", "program": "dft", "energy_above_hull_meV_per_atom": 30, "magnetic_order": "none"}, "notes_on_the_results": {"notes": ["Among the atoms of Tl, Vzz lies along 3 different directions.", "By Löwdin's projections, Tl's p orbital along the axis of Vzz holds 0.48 electrons, and the two across it 0.62 each on average. These counts move charge from anions to cations, so they compare only between sites with like neighbours, and to about 0.03 electron. In our tests an imbalance of under 0.2 electron followed the gradient poorly.", "The remaining notes are on the crystal's structure and ground state.", "Another structure of this formula, one from the Materials Project in space group P6_3/mmc, lies 11 meV per atom below the crystal.", "Spin–orbit coupling takes the ground state's density of states at the Fermi level from 0.55 to 0.34 per eV per atom. So large a change may come from a sharp peak, and is then unreliable."]}, "run_times": {"this_property": ["r²SCAN single point with electric field gradients, 2 runs (4 atoms): 12 s (3,456 k-points) and 18 s (8,788 k-points) on 4 vCPUs (AMD EPYC).", "r²SCAN single point (4 atoms, 2,048 k-points): 11 s on 4 vCPUs (AMD EPYC).", "Together these used 2.7 vCPU-minutes."]}}